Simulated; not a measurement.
{"formula": "ScNi2B2", "space_group": "I4/mmm", "property": "magnetic ordering temperature, exchange couplings and magnons", "method": {"name": "r²SCAN linear response, with a classical Monte Carlo", "program": "The DFT code and UppASD 6.0.2"}, "notes": ["The spins are turned slightly, with all the electrons free to relax, and the energy is mapped on E = −Σ J e·e over pairs of unit vectors, so a positive J favours parallel spins.", "The Curie–Weiss temperature is much rougher than an ordering temperature, and can have the wrong sign where couplings compete.", "A coupling's neighbours are the number of such pairs that an atom of its first site has, on average."], "caution": "Some of these results are doubtful; see the notes after them.", "values": {"curie_temperature_K": 36, "mean_field_temperature_K": 44, "curie_weiss_temperature_K": 44, "model_keeps_the_order": true, "magnon_bandwidth_meV": 184, "spin_wave_stiffness_meV_Å2": 231, "exchange_stiffness_pJ_per_m": 0.66, "mean_spins_with_what_they_induce_μB": {"Ni": 0.18}, "chief_couplings": [{"pair": "Ni–Ni", "distance_Å": 2.43, "neighbours": 4, "J_meV": 1.33}, {"pair": "Ni–Ni", "distance_Å": 3.43, "neighbours": 4, "J_meV": -0.13}, {"pair": "Ni–Ni", "distance_Å": 4.29, "neighbours": 2, "J_meV": 0.62}, {"pair": "Ni–Ni", "distance_Å": 4.85, "neighbours": 4, "J_meV": 0.45}, {"pair": "Ni–Ni", "distance_Å": 4.93, "neighbours": 8, "J_meV": 0.28}, {"pair": "Ni–Ni", "distance_Å": 5.5, "neighbours": 8, "J_meV": 0.17}, {"pair": "Ni–Ni", "distance_Å": 7.28, "neighbours": 4, "J_meV": 0.17}]}, "structure": {"cell": {"a": 3.43, "c": 8.587}, "sites": [["Sc", "2a", 0, 0, 0], ["Ni", "4d", 0, 0.5, 0.25], ["B", "4e", 0, 0, 0.3945]], "relaxed_in": "r²SCAN", "starting_structure": "a calculated one from the Alexandria database"}, "ground_state": {"method": "r²SCAN", "program": "dft", "energy_above_hull_meV_per_atom": 17, "magnetic_order": "ferromagnetic", "kind_of_order_is_decided_in_this_method": false}, "notes_on_the_results": {"notes": ["No d or f shell in it has a moment of over 0.25 μB, so the model takes the atoms with the largest moments for its spins. Such moments needn't act as rigid spins, so its temperatures may be far off.", "In this calculation it is a metal.", "All of one atom's couplings add up to: Ni +11.3 meV. The model fades them out between 12 and 24 Å, and each sum is of the faded ones, though the chief couplings are given whole.", "In the model this order is stable against every small turn, so no spiral, canting or other order lies lower.", "Moments this small change their size as they turn, which the model leaves out, so the temperatures may be wrong by a factor of two or more.", "The magnons are from linear spin-wave theory without anisotropy. Their stiffness is the geometric mean of three principal values that run from 170 to 420 meV Å². The higher magnons would be broadened by the electrons' spin flips. The model holds these small moments at a fixed size, so its magnons may be far off.", "The response is on a k-mesh of 1,728 points, with a smearing of 0.1 eV.", "A metal's distant couplings converge slowly. In our test on 142 metals of up to 16 atoms, by the force theorem, a k-mesh 1.5 times as fine, with the couplings faded out by 36 Å, changed the mean-field temperature by a median 1%. It changed those stiffnesses and magnon speeds that we would give as values by a median 3%, and one in ten by over 14%, and it reversed the order's stability against small turns in 9 of the metals.", "The remaining notes are on the crystal's structure and ground state.", "The magnetic order is undecided, since the lowest states are too close to rank with confidence. DFT often gives a metal weak moments that the real one lacks, so this one's may not be real."]}, "run_times": {"this_property": ["r²SCAN single point (5 atoms, 288 k-points, spin-polarised, light settings): 6 s on 4 vCPUs (AMD EPYC).", "r²SCAN single point with exchange couplings (5 atoms, 1,728 k-points, spin-polarised): 5.3 min on 4 vCPUs (Intel Xeon).", "UppASD, classical Heisenberg Monte Carlo temperature scan with the model's ground state and spin waves (2 spins and 2,294 couplings per cell, supercells of some thousands of spins): 7.0 min on 4 vCPUs (AMD EPYC).", "Together these used 49 vCPU-minutes."]}}